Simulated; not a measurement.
{"formula": "Sr8Pd2P", "space_group": "C2/m", "property": "plasma frequency and Fermi velocity", "method": {"name": "r²SCAN+rVV10", "program": "The DFT code and BoltzTraP2 26.3.1", "known_error": "In our tests on 28 metals, its plasma frequencies missed the measured ones by 13% in the median and were mostly too high, most of all in the magnets Fe and FeSn, at 1.7 and 2.6 times the measured."}, "notes": ["BoltzTraP2 interpolated the bands from 962 irreducible k-points. The sums over the Fermi surface are at 300 K, without spin–orbit coupling. The plasma frequency is Drude's, unscreened. All electrons are taken to have one mean free path λ, which isn't calculated. Correlations that make electrons heavier are left out."], "values": {"plasma_frequency_eV": 1.94, "rms_fermi_velocity_1e5_m_per_s": 2.83, "resistivity_times_mean_free_path_1e-16_ohm_m2": 40.1, "lowest_plasma_frequency_eV": 1.76, "highest_plasma_frequency_eV": 2.13, "resistivity_times_mean_free_path_along_best_axis_1e-16_ohm_m2": 32.6, "resistivity_times_mean_free_path_along_worst_axis_1e-16_ohm_m2": 49.2}, "structure": {"cell": {"a": 12.996, "b": 9.637, "c": 7.409, "beta": 101.17}, "sites": [["Sr", "4i", 0.1719, 0, 0.3168], ["Sr", "4i", 0.4275, 0, 0.7321], ["Sr", "8j", 0.1313, 0.1921, 0.8176], ["Pd", "4i", 0.3278, 0, 0.0594], ["P", "2a", 0, 0, 0]], "relaxed_in": "r²SCAN+rVV10", "starting_structure": "a calculated one from the Alexandria database"}, "ground_state": {"method": "r²SCAN+rVV10", "program": "dft", "energy_above_hull_meV_per_atom": 116, "magnetic_order": "none"}, "notes_on_the_results": {"notes": ["The plasma frequency is 2.13 eV at 21° from the normal to the ab plane, 1.90 at 6° from [10−1] and 1.76 along b, with a root mean square of 1.94. On their own k-mesh, these sums have 0.74 states per eV and atom at the Fermi level.", "The resistivity times λ is 32.6 × 10⁻¹⁶ Ω m² at 17° from the normal to the ab plane, 42.0 at 17° from a and 49.2 along b, with a harmonic mean of 40.1."]}, "run_times": {"this_property": ["r²SCAN+rVV10 single point with band energies, 7 runs (11 atoms, 105 k-points): from 16 s (bands at 55 k-points) to 42 s (bands at 962 k-points) on 16 vCPUs (Intel Xeon), summing to 3.5 min.", "BoltzTraP2, band interpolation and Boltzmann transport, 4 runs (11 atoms, 6 bands): from 3 s (55 irreducible k-points) to 6 s (962 irreducible k-points) on 4 vCPUs (AMD EPYC), summing to 15 s.", "Together these used 57 vCPU-minutes."]}}